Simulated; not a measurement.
{"film": "amorphous SiOₓ with x = 1.5", "guest": "Ag", "method": "Plane-wave PAW DFT in our DFT code, at Γ, in fixed periodic cells with one added atom of the guest. Many starts were proposed by a learned potential, and r²SCAN found every structure here, with a cutoff of 330 eV, coarse grids and a held total spin. Energies are single points at those structures, with a free spin and the program's search for lower electronic states, in r²SCAN, r²SCAN+rVV10 and PBEsol at 570 eV, and in HSE06 and DD-PBE0 at 510 eV. (The cutoffs are smooth, and the program's warnings quote their upper ends, 10% higher.) Another method may prefer another site, spin or path than r²SCAN's. DD-PBE0 is PBE0 with 1/ε∞ of exact exchange, here 0.39. A full shell with a wide gap was tested for a magnetic state only in r²SCAN. There is no spin–orbit coupling, and no thermal or zero-point term. A cell's highest filled and lowest empty Kohn–Sham levels are given where they lie at the guest, shifted for its images, which can put them outside the gap.", "cells": "The film is modelled by 5 periodic cells, with no surface, which were chosen from 12 for a low energy and a wide gap. Each was built from chosen groups, with no dangling bond, by Wooten, Winer and Weaire's bond switching on our own rough springs, at a chosen 2.2 g/cm³, so its chemistry is assumed, and a deposited film has more defects. The learned potential PET-MAD-S 1.6 then relaxed each, with or without a brief anneal, and kept whichever of 60 or more local disturbances lowered it, and r²SCAN+rVV10 relaxed it to zero stress. This record uses 2 of them.", "check_against_measurements": "We found no measured energy of solution or charge level to check these against. Ten ions' bonds in silica, two silicate glasses and As₂Se₃ were a mean of 3.7% from those in X-ray absorption, and mostly too long, which missed our mark of 3%. The measured ions have compensating charges nearby, which these lack, and six are in a glass of another composition.", "known_errors": "Cells scatter by a median 0.14 eV, and in 10 trials another seed's first search moved the stablest energy by a mean of 0.15 eV (each about 6% of a typical one), and at worst by 0.65 eV. In cells four times as large, 9 energies at charge +1 moved by a mean of 0.02 eV (about 1%), 16 at +2 by 0.10 eV (2%), and 10 at higher charges by 0.25 eV (5%), and at worst by 0.53 eV. About a tenth of charged sites have a potential that is centred away from the guest, and can be further off. VASP's r²SCAN, at the same structures, differed from 21 energies of solution by a mean of 0.04 eV (1.5%). A search twice as hard found a site over 0.1 eV lower for 16 of 81 charges, and ended that much higher for 3. Real films have rarer and deeper sites, and other defects, than a few small cells do, and their density may differ.", "film_alone": {"atoms_in_a_cell": {"Si": 44, "O": 66}, "density_g_per_cm3": 2.22, "r²SCAN_permittivity_at_Γ_as_a_median_of_three_cells": {"static": 4.45, "optical": 2.58}, "gap_at_Γ_eV": {"r²SCAN": 3.25, "r²SCAN+rVV10": 3.2, "PBEsol": 2.83, "HSE06": 4.02, "DD-PBE0": 5.84}}, "definitions": "An energy of solution is that of moving one atom from its own crystal (fcc Ag, relaxed in each semilocal method on a dense mesh), or from the vacuum, to the lowest site found in a cell. Any electrons go to or from the middle of that method's gap. A real contact sets another Fermi level, and each eV higher adds the charge × 1 eV, so a negative energy needn't mean that the metal dissolves. A charge is the whole cell's, and needn't be the guest's oxidation state. Its images are corrected by Kumagai and Oba's scheme. Charges from −1 to +2 were tried. A learned potential relaxed over 100 starts in a cell, in its voids and its bonds, and at each charge r²SCAN relaxed the lowest few and some others. The guest replaces no atom, so a slow reaction with the film could end lower. A charge has values only if r²SCAN leaves no loose electron, hole or spin in the film in at least half of the cells, though the film's own bonds may take up or give a pair of electrons. A level under 0 or over the gap lies in a band. Two of the film's atoms count as bonded up to 0.33 Å over their covalent radii's sum, unless both are Si, Ge, B or P and they share two or more N, O or C neighbours. A bond is listed as broken or made only if their distance also changes by over 0.5 Å, and a metal's contacts with metals, Si or Ge aren't listed.", "stablest_charge_at_mid-gap": {"r²SCAN": "0", "r²SCAN+rVV10": "0", "PBEsol": "0", "HSE06": "0", "DD-PBE0": "+1"}, "its_mean_energy_of_solution_eV": {"from_its_crystal": {"r²SCAN": 2.19, "r²SCAN+rVV10": 2.17, "PBEsol": 2.29}, "from_the_free_atom": {"r²SCAN": -0.68, "r²SCAN+rVV10": -1.0, "PBEsol": -0.8, "HSE06": -0.12, "DD-PBE0": -0.25}}, "references'_moments_μB": {"the_free_atom": 1.0}, "mean_charge_levels_over_the_valence_edge_eV": {"r²SCAN": {"+1/0": 1.42, "0/−1": 2.17}, "r²SCAN+rVV10": {"+1/0": 1.4, "0/−1": 2.13}, "PBEsol": {"+1/0": 1.05, "0/−1": 1.78}, "HSE06": {"+1/0": 2.0, "0/−1": 2.68}, "DD-PBE0": {"+1/0": 3.16, "0/−1": 3.74}}, "methods_agree_on": {"the_stablest_charge": false, "the_sign_from_its_crystal": true, "the_sign_from_the_free_atom": true}, "by_charge": {"−1": {"mean_from_its_crystal_eV": {"r²SCAN": 2.74, "r²SCAN+rVV10": 2.7, "PBEsol": 2.65}, "mean_from_the_free_atom_eV": {"r²SCAN": -0.14, "r²SCAN+rVV10": -0.47, "PBEsol": -0.44, "HSE06": 0.55, "DD-PBE0": 0.82}, "r²SCAN_lowest_sites": {"cell 1": {"from_its_crystal_eV": 3.01, "charge_correction_in_that_eV": 0.37, "film's_bonds_changed": {"broken": {"Si–Si": 1, "Si–O": 1}, "made": {"Si–O": 1}}, "neighbours_Å": "Si 2.33, Si 2.49, O 2.50, Si 3.04", "cell's_moment_μB": 0, "highest_filled_level": {"over_the_film's_valence_edge_eV": 1.83, "share_on_the_guest": 0.08}, "atoms_within_3.6_Å_of_the_guest_xyz": "Si -1.67 1.22 -1.08; Si 2.43 0.19 0.48; O 0.05 -1.66 1.86; O -0.20 0.62 2.76; Si 1.01 -0.53 2.68; Si 2.26 1.26 -1.61; O 1.45 0.32 -2.73; Si 0.03 -3.12 1.23; O -1.28 1.78 -2.62; O -1.33 -3.27 0.33"}, "cell 2": {"from_its_crystal_eV": 2.46, "charge_correction_in_that_eV": 0.28, "film's_bonds_changed": {"broken": {"Si–Si": 1}}, "neighbours_Å": "Si 2.37, O 2.38", "cell's_moment_μB": 0, "atoms_within_3.6_Å_of_the_guest_xyz": "Si -1.87 -0.48 1.37; O 2.34 -0.22 -0.41; Si 2.58 -0.85 1.16; O 1.22 -0.21 -2.76; O -2.33 0.93 2.13; Si 2.66 -0.37 -2.01; O -3.14 -1.13 0.48; Si 2.04 0.81 2.78"}}}, "0": {"mean_from_its_crystal_eV": {"r²SCAN": 2.19, "r²SCAN+rVV10": 2.17, "PBEsol": 2.29}, "mean_from_the_free_atom_eV": {"r²SCAN": -0.68, "r²SCAN+rVV10": -1.0, "PBEsol": -0.8, "HSE06": -0.12, "DD-PBE0": -0.01}, "r²SCAN_lowest_sites": {"cell 1": {"from_its_crystal_eV": 2.27, "film's_bonds_changed": "none", "neighbours_Å": "O 2.55, Si 2.74, Si 2.84, Si 3.08", "cell's_moment_μB": 1.0, "guest's_Hirshfeld_moment_μB": 0.43, "highest_filled_level": {"over_the_film's_valence_edge_eV": 1.67, "share_on_the_guest": 0.44}, "lowest_empty_level": {"over_the_film's_valence_edge_eV": 2.34, "share_on_the_guest": 0.41}, "atoms_within_3.6_Å_of_the_guest_xyz": "O 2.47 0.35 0.49; Si 0.25 1.53 -2.26; Si -1.97 0.93 -1.82; Si -2.13 -1.38 -1.74; O -2.55 1.67 -0.47; O -2.39 -2.09 -0.28; O -0.79 -2.07 -2.39; Si 3.30 -0.82 -0.29; Si 2.68 1.86 1.03; Si 1.78 -0.19 -2.95; O 2.89 -0.71 -1.85; O 1.77 1.95 2.35; O 2.78 -2.22 0.32"}, "cell 2": {"from_its_crystal_eV": 2.12, "film's_bonds_changed": {"broken": {"Si–Si": 1}}, "neighbours_Å": "Si 2.36, O 2.36", "cell's_moment_μB": 1.0, "guest's_Hirshfeld_moment_μB": 0.02, "atoms_within_3.6_Å_of_the_guest_xyz": "Si -1.88 -0.45 1.36; O 2.32 -0.20 -0.41; Si 2.60 -0.81 1.15; O 1.23 -0.17 -2.76; O -2.37 0.92 2.17; Si 2.67 -0.32 -2.01; O -3.17 -1.11 0.52; Si 2.03 0.85 2.77"}}}, "+1": {"mean_from_its_crystal_eV": {"r²SCAN": 2.4, "r²SCAN+rVV10": 2.36, "PBEsol": 2.65}, "mean_from_the_free_atom_eV": {"r²SCAN": -0.47, "r²SCAN+rVV10": -0.81, "PBEsol": -0.43, "HSE06": -0.11, "DD-PBE0": -0.25}, "r²SCAN_lowest_sites": {"cell 1": {"from_its_crystal_eV": 2.2, "charge_correction_in_that_eV": 0.34, "film's_bonds_changed": "none", "neighbours_Å": "O 2.41, O 2.41, O 2.42, O 2.49", "cell's_moment_μB": 0, "atoms_within_3.6_Å_of_the_guest_xyz": "O -0.39 1.13 2.10; O -0.47 -2.21 -0.84; O 2.31 -0.44 0.58; O -0.07 2.28 -0.99; O -2.14 -1.72 1.03; O 0.59 0.72 -2.87; Si -2.04 1.37 1.96; Si 0.97 -2.54 -1.58; O -2.19 2.23 0.58; Si 2.83 -1.65 -0.46; Si 0.83 2.23 -2.35; Si -1.61 -2.93 0.11; Si -1.22 3.22 -0.26"}, "cell 2": {"from_its_crystal_eV": 2.6, "charge_correction_in_that_eV": 0.33, "film's_bonds_changed": "none", "neighbours_Å": "O 2.21, O 2.24", "cell's_moment_μB": 0, "lowest_empty_level": {"over_the_film's_valence_edge_eV": 1.83, "share_on_the_guest": 0.5}, "atoms_within_3.6_Å_of_the_guest_xyz": "O 0.64 -1.69 -1.29; O -0.19 1.84 1.26; O 2.26 1.80 0.43; O -1.79 -2.40 -0.79; Si 1.31 2.45 1.58; Si 1.98 -1.32 -2.21; Si -0.56 -2.73 -1.76; O -2.60 -1.45 1.43; Si -1.65 2.18 1.97; O 1.63 0.03 -3.03; O -2.13 0.80 2.62"}}}}, "charges_with_no_value": {"+2": "In r²SCAN a hole lies in the film, or in a new bond between its anions, in most or all of the cells."}, "notes_on_the_results": {"doubts": ["At charge 0 in cell 2, in r²SCAN, r²SCAN+rVV10, PBEsol, HSE06 and DD-PBE0, much of the spin lies in the film, away from the guest."]}, "run_times": ["the guest's starting places, by geometry alone, 2 runs: 7 to 8 s each on 4 vCPUs (AMD EPYC 9755).", "relaxations with a learned potential, and not DFT, 16 runs (111 atoms): 7 to 38 s each on one shared H100.", "relaxations at each charge, in r²SCAN at the searches' cutoff, in our DFT code, 2 runs (111 atoms): 75 to 80 s each on one H100.", "single points in r²SCAN, then r²SCAN+rVV10, then PBEsol, with the search for lower states, in our DFT code, 8 runs (110 to 111 atoms): 56 to 378 s each on 8 vCPUs (AMD EPYC, AMD EPYC 9755).", "single points in HSE06, then DD-PBE0, with the search for lower states, in our DFT code, 2 runs (110 atoms): 13 to 14 s each on one H200.", "single points in HSE06, then DD-PBE0, with the search for lower states, in our DFT code, 6 runs (111 atoms): 15 to 27 s each on one H100.", "relaxations of the film with the guest taken out, in r²SCAN at the searches' cutoff, in our DFT code, 2 runs (110 atoms): 207 to 272 s each on 4 vCPUs (AMD EPYC 9755).", "single points in r²SCAN, with the search for lower states, in our DFT code (110 atoms): 45 s on 8 vCPUs (AMD EPYC 9755).", "the free atom in r²SCAN, in our DFT code (1 atoms): 19 s on 8 vCPUs (AMD EPYC).", "the free atom in r²SCAN+rVV10, in our DFT code (1 atoms): 20 s on 8 vCPUs (AMD EPYC).", "the free atom in PBEsol, in our DFT code (1 atoms): 10 s on 8 vCPUs (AMD EPYC).", "the free atom in HSE06, in our DFT code (1 atoms): 25 s on 8 vCPUs (AMD EPYC).", "the free atom in DD-PBE0, in our DFT code (1 atoms): 73 s on 8 vCPUs (AMD EPYC 9755).", "the guest's own crystal, relaxed in r²SCAN, in our DFT code (1 atoms): 9 s on 8 vCPUs (AMD EPYC).", "the guest's own crystal, relaxed in r²SCAN+rVV10, in our DFT code (1 atoms): 10 s on 8 vCPUs (AMD EPYC).", "the guest's own crystal, relaxed in PBEsol, in our DFT code (1 atoms): 7 s on 8 vCPUs (AMD EPYC)."]}